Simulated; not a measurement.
{"formula": "Nb7Ru6B8", "space_group": "P6/m", "property": "optical response and colour of a metal", "method": {"name": "r²SCAN", "program": "dft", "known_error": "In our tests on 21 metals, its reflectance near 633 nm missed the measured one by 4 percentage points in the median, but by 19 to 28 in copper, TiN and AuAl₂, and in an earlier test by 38 in VN."}, "notes": ["The spectrum is that of independent particles, without local fields or spin–orbit coupling. The free electrons' damping isn't calculated, but taken as 0.1 eV. The transitions between bands are smeared by 0.1 eV, and their lifetimes, which would smooth peaks and dips, are left out.", "A reflectance is a flat surface's at normal incidence, and the colour is that of its mirror reflection in daylight. They and ε are means over polarisations. The film is free-standing and has that mean ε, and the sunlight is AM1.5G. The sphere is far smaller than the wavelength, and a value for a range is a mean over photon energy.", "The lowest plasmon is taken as the first energy at which ε₁ rises through zero with an ε₂ under 2, or under 5 if that zero is sharp. The strongest peak of energy loss can lie far higher. Over 8 eV ε₁ often grazes zero, so the plasmon can be many eV wide, and another zero could have counted. Its energy hasn't been tested against measurement."], "structure": {"cell": {"a": 9.548, "c": 3.111}, "sites": [["Nb", "1a", 0, 0, 0], ["Nb", "6j", 0.0863, 0.3629, 0], ["Ru", "6k", 0.1543, 0.6404, 0.5], ["B", "2c", "1/3", "2/3", 0], ["B", "6k", 0.0653, 0.8467, 0.5]], "relaxed_in": "r²SCAN", "starting_structure": "a calculated one from the Materials Project"}, "values": {"unscreened_plasma_energy_of_free_electrons_eV": 2.49, "least_unscreened_plasma_energy_over_polarisations_eV": 1.71, "polarisation_of_plasmon_and_onset": "along c", "lowest_plasmon_eV": 22.84, "interband_onset_eV": null, "reflectance_percent": {"450 nm": 59, "550 nm": 61, "633 nm": 59, "650 nm": 59}, "permittivity_at_633_nm": {"ε1": 13, "ε2": 35}, "interband_ε2": {"0.5 eV": 48, "0.75 eV": 49, "1 eV": 39, "1.25 eV": 35, "1.5 eV": 38, "2 eV": 35, "3 eV": 24, "5 eV": 14}, "colour_CIELAB": {"L*": 82, "a*": -2, "b*": 1, "C*": 3}, "sunlight_absorbed_by_an_opaque_piece_percent": 40, "daylight_through_a_10_nm_film_percent": 11, "width_of_hyperbolic_range_eV": 0.0, "absorption_of_a_small_sphere_in_water_um2_per_um3": {"400 to 700 nm": 8.3, "700 to 1350 nm": 2.8}, "mean_interband_ε2_from_800_to_2500_nm": 41}, "ground_state": {"method": "r²SCAN", "program": "dft", "energy_above_hull_meV_per_atom": 0, "magnetic_order": "none"}, "notes_on_the_results": {"notes": ["The DFT code found the electrons' ground state again for the spectrum, with its own PAW datasets, at the structure that an earlier build had relaxed. The spectrum's ε₁ includes, at each photon energy, the part from the empty bands above those that are summed, and from the atoms' cores where their datasets allow that.", "The free electrons' plasma energy is 2.49 eV (1.7 across c and 3.6 along c). The plasmon is given for light polarised along c, where the crystal conducts best. That polarisation's ε₁ first rises through zero at 0.42 eV, but with an ε₂ of 67 that is too damped to count as a plasmon. The lowest zero that is sharp, or has little loss, is the plasmon at 22.84 eV.", "For light polarised along c, the ε₂ of the transitions between bands is already over 1 at 0.3 eV, the lowest energy that is looked at, so no onset is given. A clear window, in which it stays under 1 just above the plasmon, is looked for only where the plasmon lies under 5 eV.", "At 633 nm, depending on the polarisation, it reflects 58% across c and 60% along c, a contrast of 2 points.", "The absorption of a small sphere of it in water has no strong, clear peak between 0.5 and 5 eV, but rises to 39 μm² per μm³ by 5 eV. The sphere's plasmon needs ε₁ near −3.5 and a small ε₂.", "From 2.37 eV to 3.03 eV, ε₁ is negative for one polarisation and positive for another, and that is the widest of several such stretches. But to count as hyperbolic it has to be larger in size than ε₂ in both, and no such range is 0.05 eV wide. Within that stretch it comes nearest at 2.45 eV, where ε is 2.6 + 31i across c and −3.1 + 37i along c."]}, "run_times": {"this_property": ["r²SCAN single point with independent-particle optics (21 atoms, 350 k-points, 146 empty bands, k·p interpolation between the k-points): 2.4 min on 16 vCPUs (Intel Xeon)."]}}